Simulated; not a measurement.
{"formula": "Ra", "space_group": "Im-3m", "property": "relaxed structure and formation energy", "method": {"name": "r²SCAN", "program": "dft", "known_error": "On elements in our tests, it missed measured volumes by 1.5% on average."}, "notes": ["A learned potential took the relaxation's first steps, and DFT finished it. No distortion of lower symmetry was looked for, except any that an order of spins or orbitals brings, so the crystal may be unstable against one.", "The values with spin–orbit coupling rest on a further run, with no atom moved. All the others leave it out.", "The hull is built from a list of measured and predicted phases of these elements, in the same method. Most of those were relaxed by a learned potential and then loosely by DFT, which in a few left the potential's cell as it was.", "The states at the Fermi level are averaged over about 0.1 eV.", "The formation energy is relative to bcc Ra.", "Radium has no stable isotope, so this crystal is radioactive."], "caution": "Some of these results are doubtful; see the notes after them.", "structure": {"cell": {"a": 5.257}, "sites": [["Ra", "2a", 0, 0, 0]], "relaxed_in": "r²SCAN", "before_relaxation": {"source": "a measured one from the Crystallography Open Database", "space_group": "Im-3m", "cell": {"a": 5.148}, "sites": [["Ra", "2a", 0, 0, 0]]}}, "values": {"formation_energy_eV_per_atom": 0.0, "energy_above_hull_meV_per_atom": 0, "cohesive_energy_eV_per_atom": 1.46, "band_gap_eV": 0.0, "states_at_fermi_level_per_eV_per_atom": 1.02, "unenhanced_sommerfeld_coefficient_mJ_per_K2_per_mol_of_atoms": 2.41, "density_g_per_cm3": 5.17, "volume_Å3_per_atom": 72.65, "magnetic_order": "none", "band_gap_with_spin_orbit_eV": 0.0, "states_at_fermi_level_with_spin_orbit_per_eV_per_atom": 1.01, "dimensions_of_bonding": 3, "is_polar": false, "nearest_neighbours_Å": {"Ra–Ra": 4.55}, "neighbours": {"Ra": "14 Ra (8 at 4.55 and 6 at 5.26 Å)"}}, "measured": ["Measured at an unlisted temperature: a = 5.148 Å (Weigel and Trinkl, Radiochimica Acta, 1968; COD 1509139). The relaxed volume is 6.5% larger.", "The measured melting point is 973 K (quoted by Wikipedia).", "Measured: cohesive energy 161.9 kJ/mol (298 K, standard enthalpy of atomisation).", "Measured: cohesive energy 159 kJ/mol (atomisation enthalpy).", "Measured: cohesive energy 160 kJ/mol (0 K).", "Measured: density 5.5 g/cm³ (298 K, from structural data).", "Measured: density 5.5 g/cm³ (bcc, 293 K).", "Measured: density 5.5 g/cm³ (bcc, 293.15 K).", "Measured: volume 68.22 Å³/atom (diffraction)."], "notes_on_the_results": {"notes": ["Its volume ends 7% larger than in the measured structure from which it began, which is beyond the usual error.", "Only estimates put some other structures of this formula higher, so one may still be lower. They rest on stored DFT results in the DFT code's r²SCAN.", "The relaxed crystal is itself among the listed phases, and the Materials Project or the COD lists a sample in its space group.", "No moments survive from a start with parallel spins. The first, coarse run had moments, which died in the relaxation."]}, "run_times": {"relaxation_and_ground_state": ["r²SCAN single point (1 atom, 5×5×5 k-mesh, spin-polarised): 2 s on 4 vCPUs (AMD EPYC 9R45).", "r²SCAN relaxation, 3 runs (1 atom): from 7 s (15×15×15 k-mesh, 4 steps) to 56 s (11×11×11 k-mesh, spin-polarised, 5 steps) on 4 vCPUs, summing to 1.7 min.", "r²SCAN single point with band energies (1 atom, 9×9×9 k-mesh, bands at 132 k-points): 5 s on 4 vCPUs (Intel Xeon Platinum 8488C).", "r²SCAN single point with density of states (1 atom, 13×13×13 k-mesh): 10 s on 4 vCPUs (Intel Xeon Platinum 8259CL).", "r²SCAN+SOC single point with density of states (1 atom, 13×13×13 k-mesh): 33 s on 4 vCPUs (Intel Xeon Platinum 8488C).", "Together these used 10 vCPU-minutes."]}}